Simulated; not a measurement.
{"formula": "CuReO3F2", "space_group": "P2_1/m", "property": "orbital make-up of the electronic states", "method": {"name": "r²SCAN, with Löwdin's projections of the states", "program": "our DFT code", "known_error": "In our tests on 61 crystals, our DFT code and VASP agreed within 0.05 eV on a centre and 1 point on a share nine times in ten, but another choice of orbitals often changes a share by 10 to 60% of itself, and typically moves a centre by 0.1 eV, or by 0.3 for an early metal's d and 0.7 for a metal's p."}, "notes": ["Our DFT code projects the states on free atoms' orbitals, made orthogonal by Löwdin's method, and our own script averages over energy, so counts and shares are approximate.", "A shell's centre is the mean energy of the middle 80% of its filled states, over all its element's atoms, and its marks are the means around their 10% and 90% points. Its count includes its share of the bonds, so a formally empty shell has one too.", "What a shell has below the lowest energy that is counted, as in the 2s bands of N, O and F, is left out, so its count can be short.", "Energies are from the valence-band top, and states are counted down to −12 eV. A shell may have gaps between its marks, so its centre is a mean and needn't be a level. Weight in a distant band can pull a mark far out, and the centre too.", "The shares of the highest filled and the lowest empty state are means over any states that are degenerate with them. Those within 0.3 eV can differ, since a flatter band nearby can outweigh that state.", "The rest of the states lies in shells that aren't named, such as most elements' outer s, or in no orbital, as between the atoms. Most metals' empty p shells aren't projected on, so their neighbours' counts and shares take in part of that weight.", "These states are calculated without spin–orbit coupling, which would split Re 5d.", "The remaining notes are on the crystal's structure and ground state.", "r²SCAN binds monovalent Cu in oxides too weakly against divalent Cu and the metal, by about 0.1 eV for each Cu atom in our test against measurement. So it makes Cu₂O unstable against CuO and Cu, though the real one is stable.", "r²SCAN puts Cu's and Ag's filled d levels too high, so such a compound's gap is typically 0.8 to 1.5 eV too narrow, and can close."], "structure": {"cell": {"a": 3.784, "b": 9.726, "c": 5.293, "beta": 111.16}, "sites": [["Cu", "2a", 0, 0, 0], ["Re", "2e", 0.3112, 0.25, 0.5211], ["O", "2e", 0.8012, 0.25, 0.5692], ["O", "4f", 0.1561, 0.1126, 0.2982], ["F", "4f", 0.4251, 0.1204, 0.8301]], "relaxed_in": "r²SCAN", "starting_structure": "a calculated one, made by putting other elements into a structure from the Materials Project or the Crystallography Open Database and relaxing it with the learned potential PET-OMat"}, "values": {"filled_shells": {"Cu 3d": {"electrons_per_atom": 9.5, "centre_eV": -0.99, "lower_mark_eV": -3.1, "upper_mark_eV": -0.3}, "Re 5d": {"electrons_per_atom": 3.9, "centre_eV": -7.04, "lower_mark_eV": -8.7, "upper_mark_eV": -2.7}, "O 2p": {"electrons_per_atom": 4.7, "centre_eV": -5.28, "lower_mark_eV": -8.2, "upper_mark_eV": -3.0}, "F 2p": {"electrons_per_atom": 5.6, "centre_eV": -5.23, "lower_mark_eV": -7.6, "upper_mark_eV": -3.8}}, "shares_within_0.3_eV_of_the_valence_band_top_percent": {"Cu 3d": 72, "O 2p": 9, "F 2p": 6, "Re 5d": 4, "the rest": 8}, "shares_within_0.3_eV_of_the_conduction_band_bottom_percent": {"Re 5d": 55, "O 2p": 33, "F 2p": 6, "Cu 3d": 3, "the rest": 4}, "shares_of_the_highest_filled_state_percent": {"Cu 3d": 74, "O 2p": 9, "F 2p": 8, "Re 5d": 1, "the rest": 7}, "shares_of_the_lowest_empty_state_percent": {"Re 5d": 57, "O 2p": 38, "F 2p": 3, "the rest": 2}}, "ground_state": {"method": "r²SCAN", "program": "our DFT code", "energy_above_hull_meV_per_atom": 35, "magnetic_order": "none"}, "run_times": {"this_property": ["Our DFT code, r²SCAN single point with density of states (14 atoms, 144 k-points, 1,056-point k-mesh for the density of states): 33 s on 16 vCPUs (Intel Xeon)."]}}